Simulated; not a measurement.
{"material": "amorphous Ti₅₂La₄₈ oxide", "family": "optical oxide films and glasses", "design": {"base": "Ti", "second": "La", "second_percent": 48, "third": null, "third_percent": 0, "fourth": null, "fourth_percent": 0}, "nominal_atomic_percent": {"La": 17.39, "O": 63.77, "Ti": 18.84}, "method": "The learned potential PET-MAD-S 1.6 cooled 6 melts of about 101 atoms (starting temperature 3500 to 4200 K) at 77 to 93 K/ps, with its pressure corrected to DFT's, to 45% of their starting temperature, and then to 300 K in a few ps. r²SCAN+rVV10 then relaxed each glass's atoms and volume at 0 K. Springs kept the hot anions from pairing. So fast a quench leaves more disorder than a real glass has, and the composition may really crystallise or unmix. VASP then calculated the cells in r²SCAN+rVV10 at one k-point, without spin. A cell counts as relaxed if no force is over 0.15 eV/Å. A learned potential proposes how the ions follow a strain or a field, and directions in which it slides are pinned. That can leave one cell's modulus a fifth too high. The moduli are Voigt's averages, an upper bound. Neighbours are counted within 1.32 times the cation's usual distance to its three nearest anions, and their means are over the cations. The mean bond length averages each kind of bond's median. The formation energy is from the elements' crystals and molecules, whose runs had their own cutoff and k-meshes, with no correction. The electrons' responses are plain r²SCAN's. The spectrum is of independent electrons on a finer mesh, with the empty bands raised by HSE06's shift. Tauc's line is fitted where α is 30,000 to 200,000 per cm, and no gap is given where it ends well below the cells' lowest transitions. The index is at 633 nm, from ε∞ in a finite field, with that spectrum's dispersion.", "check_against_measurements": {"summary": "Against measurements on dense films and bulk glasses of oxides and oxynitrides, this method's mean error, and its root-mean-square error in a change, were: density 1% low and 5% (45 cases); Young's modulus 18% low and 21% (29 cases); index 1% high and 3% (34 cases); dielectric constant κ 3% low and 37% (76 cases); Tauc gap 13% low and 23% (31 cases, and 1 with no value). Over amorphous materials of all sorts, they were 1% high and 2% for 50 bond lengths, and 1% high and 13% for 53 coordination numbers. No formation energy or thermal conductivity was compared.", "properties": {"density": {"bar": "met", "least_change_taken_as_resolved": "12%"}, "Young's modulus": {"bar": "missed, with an error in a change of 21% (23% among films), against a bar of 11% and 64% for predicting no change", "least_change_taken_as_resolved": "26%"}, "refractive index": {"bar": "missed, with an error in a change of 4.1% among films, against a bar of 3.5% and 19% for predicting no change", "least_change_taken_as_resolved": "7%"}, "dielectric constant κ": {"bar": "missed, with an error in a change of 37% (45% among films), against a bar of 15% and 90% for predicting no change", "least_change_taken_as_resolved": "57%"}, "Tauc gap": {"bar": "missed, with an error in a change of 23%, against a bar of 9% and 39% for predicting no change", "least_change_taken_as_resolved": "26%"}, "mean bond length": {"bar": "missed, with an error in a change of 2.7% among films, against a bar of 2% and 22% for predicting no change", "least_change_taken_as_resolved": "4%"}, "mean coordination number": {"bar": "missed, with an error in a change of 13% (15% among films), against a bar of 10% and 69% for predicting no change", "least_change_taken_as_resolved": "17%"}}}, "known_limit": "In the comparison with measurements, five of nine films with much La or Zr had a calculated κ of 1.6 to 1.8 times the measured one, though two of LaLuO₃ had a third too little. So a rise in κ that comes from adding either may not be real.", "density_g_per_cm3": {"mean": 5.236, "standard_error": 0.037, "cells": 6}, "youngs_modulus_gpa": {"mean": 88.352, "standard_error": 5.721, "cells": 6}, "refractive_index": {"mean": 2.174, "standard_error": 0.01, "cells": 4}, "static_dielectric_constant": {"mean": 25.582, "standard_error": 0.599, "cells": 4}, "tauc_gap_ev": {"mean": 4.384, "standard_error": 0.039, "cells": 4}, "mean_coordination": {"mean": 6.391, "standard_error": 0.036, "cells": 6}, "mean_bond_length_angstrom": {"mean": 2.256, "standard_error": 0.005, "cells": 6}, "formation_energy_ev_per_atom": {"mean": -3.589, "standard_error": 0.006, "cells": 6}, "reuss_lower_bound_on_youngs_modulus_gpa": 73.145, "neighbours": {"La": {"O": {"number": 7.717, "median_distance_angstrom": 2.51}}, "O": {"La": {"number": 2.114, "median_distance_angstrom": 2.51}, "Ti": {"number": 1.519, "median_distance_angstrom": 1.904}}, "Ti": {"O": {"number": 5.158, "median_distance_angstrom": 1.904}}}, "spectrum": {"note": "Near and below the gap it includes the defect states that so fast a quench leaves.", "photon_energy_ev": [3.4, 3.9, 4.4, 4.9, 5.4, 5.9, 6.4, 6.9, 7.4], "epsilon_2": [0.0, 0.0, 0.011, 0.683, 2.382, 4.041, 4.661, 4.776, 5.215]}, "notes_on_the_results": {"remarks": ["HSE06's highest filled and lowest empty levels at Γ, which may be a defect's, lie 4.48, 4.20, 4.46, 4.51 eV apart in the cells. It puts the six levels on each side of the gap 1.18 eV further apart, on average, than r²SCAN does.", "Tauc's line is fitted to the cells' mean r²SCAN spectrum of independent electrons, raised by that much, where α is 30,000 to 200,000 cm⁻¹. α first reaches 10,000 cm⁻¹ at 4.60 eV and 100,000 cm⁻¹ at 5.05 eV.", "The cells' own indices are 2.180, 2.144, 2.193, 2.181, and those cells' mean density is 5.218 g/cm³."]}, "run_times": ["melt and quench on the learned potential PET-MAD-S 1.6 (with VASP's single points, to correct its pressure), 6 runs (97 to 102 atoms): 6,020 to 8,951 s each on 4 vCPUs (AMD EPYC).", "r²SCAN+rVV10 relaxation in VASP, 6 runs (97 to 102 atoms): 563 to 2,017 s each on 16 vCPUs (AMD EPYC, Intel Xeon).", "r²SCAN response to a field in VASP, 4 runs (97 to 102 atoms): 1,584 to 3,946 s each on 16 vCPUs (AMD EPYC, Intel Xeon).", "r²SCAN+rVV10 force constants in VASP, 4 runs (97 to 102 atoms): 1,039 to 2,282 s each on 16 vCPUs (AMD EPYC, Intel Xeon).", "r²SCAN+rVV10 elastic constants in VASP, 6 runs (97 to 102 atoms): 1,428 to 3,357 s each on 16 vCPUs (AMD EPYC, Intel Xeon).", "HSE06 levels in VASP, 4 runs (97 to 102 atoms): 513 to 667 s each on 16 vCPUs (AMD EPYC, Intel Xeon).", "r²SCAN optical spectrum in VASP, 4 runs (97 to 102 atoms): 1,009 to 3,195 s each on 16 vCPUs (AMD EPYC, Intel Xeon).", "r²SCAN response to a field in VASP (again, by damped steps, as the Born charges had missed their sum rule) (97 atoms): 1,654 s on 16 vCPUs (Intel Xeon)."]}